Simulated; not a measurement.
{"formula": "BiGaWO6", "space_group": "P-31c", "property": "band gap", "method": {"name": "HSE06, without phonons or spin–orbit coupling, but for the values that name the coupling", "program": "dft", "known_error": "In our tests on 25 oxides of early transition metals to which it gave 2 to 4 eV, HSE06 missed the measured gap, mostly an edge of absorption, by 0.4 eV on average, and was usually too wide."}, "notes": ["The change that spin–orbit coupling makes to the gap is from HSE06 made self-consistent with it."], "values": {"band_gap_eV": 2.57, "gap_type": "indirect", "valence_top_at": "Γ", "conduction_bottom_at": "M", "least_direct_gap_eV": 2.78, "least_direct_gap_at": "Γ", "band_gap_with_spin_orbit_eV": 2.34, "least_direct_gap_with_spin_orbit_eV": 2.69}, "structure": {"cell": {"a": 5.157, "c": 9.907}, "sites": [["Bi", "2b", 0, 0, 0], ["Ga", "2c", "1/3", "2/3", 0.25], ["W", "2d", "2/3", "1/3", 0.25], ["O", "12i", 0.0078, 0.3763, 0.642]], "relaxed_in": "r²SCAN", "starting_structure": "a calculated one from the Alexandria database"}, "ground_state": {"method": "r²SCAN", "program": "dft", "energy_above_hull_meV_per_atom": 57, "band_gap_eV": 1.86, "band_gap_with_spin_orbit_eV": 1.67, "magnetic_order": "none"}, "run_times": {"this_property": ["HSE06 single point with band energies (18 atoms, 48 k-points, bands at 3 k-points): 31 s on 16 vCPUs (AMD EPYC).", "HSE06 single point (18 atoms, 32 k-points): 15 s on 16 vCPUs (AMD EPYC).", "HSE06+SOC single point (18 atoms, 32 k-points): 1.9 min on 16 vCPUs (AMD EPYC).", "Together these used 43 vCPU-minutes."]}}